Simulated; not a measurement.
{"formula": "SnSe", "space_group": "Cmcm", "property": "point defect", "of": {"defect": "N on Se's site"}, "method": {"name": "HSE06 supercell at one k-point, with the atoms held where r²SCAN+rVV10 left them after a search in PBEsol, and corrected for its size", "program": "VASP 6.6.1, with our DFT code for the band gap and the permittivities, and pydefect 0.10.1 for the correction", "known_error": "Only two deep acceptors' levels were checked, which were 0.06 and 0.13 eV deeper than measured."}, "notes": ["Only the nearest neighbours are listed, so longer bonds may be left out.", "A shallow level's depth isn't the hybrid's own, since the model takes its mass and permittivity from the study in r²SCAN.", "The remaining notes are on the crystal's structure and ground state.", "A real form can lie above another if it is made at high pressure or temperature. DFT can also misrank two forms, as r²SCAN puts rutile above anatase, and hcp Co above bcc."], "caution": "Some of these results are doubtful; see the notes after them.", "values": {"host_band_gap_eV": 0.48, "stable_charges": [0, -1], "transition_levels": [{"charges": "0/-1", "above_valence_band_eV": 0.0, "below_conduction_band_eV": 0.48, "kind": "shallow acceptor"}]}, "structure": {"cell": {"a": 4.249, "b": 11.787, "c": 4.224}, "sites": [["Sn", "4c", 0, 0.1252, 0.25], ["Se", "4c", 0, 0.3547, 0.25]], "relaxed_in": "r²SCAN+rVV10", "starting_structure": "a measured one from the Crystallography Open Database"}, "ground_state": {"method": "r²SCAN+rVV10", "program": "our DFT code", "energy_above_hull_meV_per_atom": 20, "magnetic_order": "none"}, "notes_on_the_results": {"notes": ["By its imaginary polar vibration the perfect crystal would distort at 0 K, and these numbers are for the undistorted form.", "Charges from +1 to −1 were calculated, in a supercell of 48 atoms whose images lie 11.8 Å apart. There, at one mean-value k-point, away from Γ, VASP relaxed ten defect structures with PBEsol, and then, with r²SCAN+rVV10, the best at each charge that the defect held. A relaxation stops, often at its first step in the second functional, once it is predicted to gain under 4 meV more in the first or 8 meV in the second, and that gain is counted. One that runs out of steps may have up to 50 meV left. The size correction (after Kumagai and Oba) uses a static permittivity taken as 21 to over 200 by axis. In our DFT code's perturbation theory with r²SCAN a polar vibration is imaginary, at 68i cm⁻¹, so the crystal has no static permittivity of its own, and that vibration is taken as real and very soft.", "VASP then ran HSE06 on two of the defect's structures and on the perfect cell, with the atoms held. Those are the states that were stable in r²SCAN or might become so, and the hybrid hasn't tested any other charge. The valence-band top is the perfect cell's highest level, moved by r²SCAN's step from its k-point to the true top, and the gap of 0.5 eV is HSE06's by our DFT code. These values leave out spin–orbit coupling, which narrows the ground state's gap by 0.03 eV.", "As the Fermi level rises through the gap, the defect's charge goes from 0 to −1. (0/−1) is shallow: no deeper state of its hole was found, and a hydrogen-like model with a calculated band mass of 0.13 free-electron masses binds it by under 0.01 eV. No positive state was found to be stable in the gap.", "Counting from the valence-band top, the study from r²SCAN+rVV10's energies, in the same gap, has (0/−1) shallow, under 0.01 eV from the valence-band top by a hydrogen-like model.", "At a charge of −1, it has 3 Sn at 2.14 Å, where Se had 5 Sn at 2.70 to 3.01 Å (of which 2 Sn are now 3.62 Å away), and lies 0.5 Å off the site.", "The remaining notes are on the crystal's structure and ground state.", "The crystal lies 20 meV per atom above another structure of this formula, one from the Materials Project in space group Pnma.", "In r²SCAN+rVV10, a gap as narrow as this crystal's is often half the real one, or less."]}, "run_times": {"this_property": ["Our DFT code, r²SCAN single point, 2 runs (4 atoms): 4 s (120 k-points) and 7 s (420 k-points) on 4 vCPUs (AMD EPYC).", "Our DFT code, r²SCAN single point with band energies, 4 runs (4 atoms): from 5 s (192 k-points, bands at 4 k-points) to 7 s (216 k-points, bands at 24 k-points) on 4 vCPUs, summing to 26 s.", "Our DFT code, HSE06 single point with band energies (4 atoms, 189 k-points, bands at 10 k-points): 85 s on 16 vCPUs (Intel Xeon).", "Our DFT code, r²SCAN DFPT Γ-point phonons, permittivity and Born charges with their ground state (4 atoms, 420 k-points, 990-point k-mesh for the density and further k-points of its own for the field's response): 53 s on 16 vCPUs (AMD EPYC).", "pydefect, finite-size charge corrections, 10 runs: 2 to 4 s each on 4 vCPUs, summing to 27 s.", "Its runs, timed or not, include those on the perfect crystal, and the semilocal search for the defect's structures."]}}